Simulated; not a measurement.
{"formula": "La3Ni", "space_group": "Pnma", "property": "relaxed structure and ground state", "method": {"name": "r²SCAN+D3", "program": "dft", "in_general": "The crystal is relaxed with density functional theory in a plane-wave PAW code, using r²SCAN+D3, with spin. That is r²SCAN, a meta-GGA functional, with the D3(BJ) correction for dispersion forces. DFT starts from a learned potential's guess (PET-MAD or PET-OMat) where that lies near the starting structure, and from the starting structure too where the guess goes far. A few collinear magnetic orders are tried wherever a moment survives, and the relaxation keeps the starting symmetry unless such an order lowers it. All this is at 0 K, for perfectly ordered crystals, without zero-point energy, spin–orbit coupling or a Hubbard U. D3 adds an attraction between pairs of atoms, whose strength goes by their elements and their numbers of neighbours. It is used with Becke–Johnson damping and without its three-body term. D4 has one, but its pair terms differ too, since they depend on charges and have other fitted numbers. In the binding between layers, chains or molecules, that difference outweighed the triples in about half of 38 crystals that we compared. For some elements the pairs' strength can change abruptly with the number of neighbours, which put steps of up to 75 meV per atom in the energies of their measured crystals as we scaled the cells. Such steps turned up with Cr, Mn, Fe, Co, Ni, Ge, Mo, Tc, Ru, Pd, In, Sn, W, Re, Tl and Pb, though seldom with some of them."}, "notes": ["The dispersion term of r²SCAN+D3 can change abruptly with an atom's number of neighbours. As we scaled measured crystals' cells, this put steps of up to 15 meV per atom in the energies of some with Ni. We didn't check this crystal or its elements' references for such a step. One could make its cell and energy wrong."], "values": {"volume_Å3_per_atom": 29.32, "density_g_per_cm3": 6.73, "formation_energy_eV_per_atom": -0.158, "band_gap_eV": 0.0, "magnetic_order": "none"}, "structure": {"cell": {"a": 6.999, "b": 10.099, "c": 6.637}, "sites": [["La", "4c", 0.0328, 0.25, 0.1409], ["La", "8d", 0.1591, 0.0654, 0.6756], ["Ni", "4c", 0.3765, 0.25, 0.93]], "relaxed_in": "r²SCAN+D3", "starting_structure": "a calculated one from the Materials Project", "before_relaxation": {"space_group": "Pnma", "cell": {"a": 7.111, "b": 10.253, "c": 6.682}, "sites": [["La", "4c", 0.0423, 0.25, 0.1447], ["La", "8d", 0.1628, 0.0697, 0.6754], ["Ni", "4c", 0.3789, 0.25, 0.9331]]}}, "notes_on_the_results": {"notes": ["Relaxed La₃Ni: space group Pnma, 16 atoms in the primitive cell, 29.32 Å³ per atom, 6.73 g/cm³", "Neighbours: La1 has 2 Ni at 2.78 and 3.05 Å (141° apart) and 10 La at 3.67 to 3.85 Å. La2 has 3 Ni (1 at 2.81, 1 at 2.94 and 1 at 3.59 Å, the nearest two 95° apart) and 10 La at 3.48 to 3.85 Å. Ni has 8 La (6 at 2.78 to 3.05 and 2 at 3.59 Å).", "Formation energy: −0.158 eV per atom, from double hcp La (space group P6_3/mmc) and ferromagnetic fcc Ni (space group Fm-3m).", "Magnetism: no moments. No lower state came from starting with parallel or opposed spins. The first, coarse run had moments, which died in the relaxation.", "Band gap (r²SCAN+D3): none, so it is a metal. The density of states at the Fermi level, averaged over about 0.1 eV, is 0.92 per eV per atom."]}, "run_times": {"this_calculation": ["r²SCAN+D3 single point, 2 runs (16 atoms): 18 s (72 k-points, light settings) and 49 s (24 k-points, spin-polarised) on 4 vCPUs (AMD EPYC).", "r²SCAN+D3 single point, 17 runs (16 atoms): from 15 s to 56 s (both of those: 72 k-points, spin-polarised, light settings) on 16 vCPUs (AMD EPYC), summing to 8.2 min.", "r²SCAN+D3 relaxation, 2 runs (16 atoms, 90 k-points, spin-polarised, 9 steps): 2.6 to 3.7 min each on 16 vCPUs.", "r²SCAN+D3 single point with band energies (16 atoms, 96 k-points, bands at 116 k-points): 44 s on 16 vCPUs (AMD EPYC).", "s-dftd3, D3 dispersion energies at several volumes (16 atoms): 2 s on 4 vCPUs (AMD EPYC).", "Together these used 4.1 vCPU-hours."]}}